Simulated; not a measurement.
{"formula": "BaTi(PO4)2", "space_group": "P-3m1", "property": "orbital make-up of the electronic states", "method": {"name": "r²SCAN, with Löwdin's projections of the states", "program": "our DFT code", "known_error": "In our tests on 61 crystals, our DFT code and VASP agreed within 0.05 eV on a centre and 1 point on a share nine times in ten, but another choice of orbitals often changes a share by 10 to 60% of itself, and typically moves a centre by 0.1 eV, or by 0.3 for an early metal's d and 0.7 for a metal's p."}, "notes": ["Our DFT code projects the states on free atoms' orbitals, made orthogonal by Löwdin's method, and our own script averages over energy, so counts and shares are approximate.", "A shell's centre is the mean energy of the middle 80% of its filled states, over all its element's atoms, and its marks are the means around their 10% and 90% points. Its count includes its share of the bonds, so a formally empty shell has one too.", "What a shell has below the lowest energy that is counted, as in the 2s bands of N, O and F, is left out, so its count can be short.", "Energies are from the valence-band top, and states are counted down to −12 eV, or −17 for Ba 5p. A shell may have gaps between its marks, so its centre is a mean and needn't be a level. Weight in a distant band can pull a mark far out, and the centre too.", "The shares of the highest filled and the lowest empty state are means over any states that are degenerate with them. Those within 0.3 eV can differ, since a flatter band nearby can outweigh that state.", "The rest of the states lies in shells that aren't named, such as most elements' outer s, or in no orbital, as between the atoms. Most metals' empty p shells aren't projected on, so their neighbours' counts and shares take in part of that weight.", "The empty d shell of Ba is projected on for the shares, and not for the counts.", "The d shell of Ba is wide enough to take in part of the neighbours' states, so its weight in the filled states can be too high.", "These states are calculated without spin–orbit coupling, which would split Ba 5p.", "The remaining notes are on the crystal's structure and ground state.", "The gap in r²SCAN is typically 20 to 30% too narrow, by our tests."], "values": {"filled_shells": {"Ba 5p": {"electrons_per_atom": 6.0, "centre_eV": -10.23, "lower_mark_eV": -10.4, "upper_mark_eV": -9.5}, "Ti 3d": {"electrons_per_atom": 1.9, "centre_eV": -4.21, "lower_mark_eV": -7.6, "upper_mark_eV": -1.4}, "P 3p": {"electrons_per_atom": 1.0, "centre_eV": -4.95, "lower_mark_eV": -6.5, "upper_mark_eV": -2.1}, "O 2p": {"electrons_per_atom": 5.0, "centre_eV": -2.72, "lower_mark_eV": -6.5, "upper_mark_eV": -0.4}}, "shares_within_0.3_eV_of_the_valence_band_top_percent": {"O 2p": 97, "Ba 5d": 1, "Ti 3d": 1, "the rest": 1}, "shares_within_0.3_eV_of_the_conduction_band_bottom_percent": {"Ti 3d": 83, "O 2p": 10, "P 3p": 3, "the rest": 4}, "shares_of_the_highest_filled_state_percent": {"O 2p": 97, "Ti 3d": 1, "the rest": 2}, "shares_of_the_lowest_empty_state_percent": {"Ti 3d": 83, "O 2p": 6, "P 3p": 5, "the rest": 5}}, "structure": {"cell": {"a": 5.155, "c": 7.361}, "sites": [["Ba", "1a", 0, 0, 0], ["Ti", "1b", 0, 0, 0.5], ["P", "2d", "1/3", "2/3", 0.2683], ["O", "2d", "1/3", "2/3", 0.0636], ["O", "6i", 0.1714, 0.8286, 0.3404]], "relaxed_in": "r²SCAN", "starting_structure": "a calculated one from the Alexandria database"}, "ground_state": {"method": "r²SCAN", "program": "our DFT code", "energy_above_hull_meV_per_atom": 18, "magnetic_order": "none"}, "notes_on_the_results": {"notes": ["The highest energy at which Ba 5p holds most of the states is −10.11 eV, and the next band begins 1.30 eV above that.", "The remaining notes are on the crystal's structure and ground state.", "The crystal lies 18 meV per atom above another structure of this formula, one from the Materials Project in space group C2/m."]}, "run_times": {"this_property": ["Our DFT code, r²SCAN single point with density of states, 2 runs (12 atoms, 144 k-points, 1,352-point k-mesh for the density of states): 11 s each on 16 vCPUs (AMD EPYC).", "Of these, the runs added for the analysis of the shells (methods run: r²SCAN) used 2.9 vCPU-minutes.", "Of these, the runs added for the analysis of the band edges (methods run: r²SCAN) used 2.9 vCPU-minutes.", "A calculation may also rest on runs that weren't added for it."]}}